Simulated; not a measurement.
{"film": "amorphous Zn₂SiO₄", "guest": "Li", "method": "Plane-wave PAW DFT in our DFT code, at Γ, in fixed periodic cells with one added atom of the guest. Many starts were proposed by a learned potential, and r²SCAN found every structure here, with a cutoff of 330 eV, coarse grids and a held total spin. Energies are single points at those structures, with a free spin and the program's search for lower electronic states, in r²SCAN, r²SCAN+rVV10 and PBEsol at 570 eV, and in HSE06 and DD-PBE0 at 510 eV. (The cutoffs are smooth, and the program's warnings quote their upper ends, 10% higher.) Another method may prefer another site, spin or path than r²SCAN's. DD-PBE0 is PBE0 with 1/ε∞ of exact exchange, here 0.32. A full shell with a wide gap was tested for a magnetic state only in r²SCAN. There is no spin–orbit coupling, and no thermal or zero-point term. A cell's highest filled and lowest empty Kohn–Sham levels are given where they lie at the guest, shifted for its images, which can put them outside the gap.", "cells": "The film is modelled by 5 periodic cells, with no surface, which were chosen from 8 for a low energy and a wide gap. They were quenched from the melt, with springs to keep hot anions from pairing: 5 by the learned potential NEP89, under 1 GPa, at a median of about 8 K/ps. The learned potential PET-MAD-S 1.6 then annealed each briefly and kept whichever of 320 or more local disturbances lowered it, and r²SCAN+rVV10 relaxed it to zero stress. This record uses 2 of them.", "check_against_measurements": "We found no measured energy of solution or charge level to check these against. Ten ions' bonds in silica, two silicate glasses and As₂Se₃ were a mean of 3.7% from those in X-ray absorption, and mostly too long, which missed our mark of 3%. The measured ions have compensating charges nearby, which these lack, and six are in a glass of another composition.", "known_errors": "Cells scatter by a median 0.14 eV, and in 10 trials another seed's first search moved the stablest energy by a mean of 0.15 eV (each about 6% of a typical one), and at worst by 0.65 eV. In cells four times as large, 9 energies at charge +1 moved by a mean of 0.02 eV (about 1%), 16 at +2 by 0.10 eV (2%), and 10 at higher charges by 0.25 eV (5%), and at worst by 0.53 eV. About a tenth of charged sites have a potential that is centred away from the guest, and can be further off. VASP's r²SCAN, at the same structures, differed from 21 energies of solution by a mean of 0.04 eV (1.5%). A search twice as hard found a site over 0.1 eV lower for 16 of 81 charges, and ended that much higher for 3. Real films have rarer and deeper sites, and other defects, than a few small cells do, and their density may differ.", "film_alone": {"atoms_in_a_cell": {"O": 64, "Si": 16, "Zn": 32}, "density_g_per_cm3": 4.56, "r²SCAN_permittivity_at_Γ_as_a_median_of_three_cells": {"static": 9.92, "optical": 3.15}, "gap_at_Γ_eV": {"r²SCAN": 2.85, "r²SCAN+rVV10": 2.79, "PBEsol": 2.27, "HSE06": 4.15, "DD-PBE0": 5.62}}, "definitions": "An energy of solution is that of moving one atom from its own crystal (bcc Li, relaxed in each semilocal method on a dense mesh), or from the vacuum, to the lowest site found in a cell. Any electrons go to or from the middle of that method's gap. A real contact sets another Fermi level, and each eV higher adds the charge × 1 eV, so a negative energy needn't mean that the metal dissolves. A charge is the whole cell's, and needn't be the guest's oxidation state. Its images are corrected by Kumagai and Oba's scheme. Charges from 0 to +1 were tried. A learned potential relaxed over 100 starts in a cell, in its voids and its bonds, and at each charge r²SCAN relaxed the lowest few and some others. The guest replaces no atom, so a slow reaction with the film could end lower. A charge has values only if r²SCAN leaves no loose electron, hole or spin in the film in at least half of the cells, though the film's own bonds may take up or give a pair of electrons. A level under 0 or over the gap lies in a band. Two of the film's atoms count as bonded up to 0.33 Å over their covalent radii's sum, unless both are Si, Ge, B or P and they share two or more N, O or C neighbours. A bond is listed as broken or made only if their distance also changes by over 0.5 Å, and a metal's contacts with metals, Si or Ge aren't listed.", "stablest_charge_at_mid-gap": {"r²SCAN": "+1", "r²SCAN+rVV10": "+1", "PBEsol": "+1", "HSE06": "+1", "DD-PBE0": "+1"}, "its_mean_energy_of_solution_eV": {"from_its_crystal": {"r²SCAN+rVV10": -2.93, "PBEsol": -2.83}, "from_the_free_atom": {"r²SCAN+rVV10": -4.55, "PBEsol": -4.51, "HSE06": -4.58, "DD-PBE0": -4.72}}, "references'_moments_μB": {"the_free_atom": 1.0}, "methods_agree_on": {"the_sign_from_its_crystal": true, "the_sign_from_the_free_atom": true}, "by_charge": {"+1": {"mean_from_its_crystal_eV": {"r²SCAN+rVV10": -2.93, "PBEsol": -2.83}, "mean_from_the_free_atom_eV": {"r²SCAN+rVV10": -4.55, "PBEsol": -4.51, "HSE06": -4.58, "DD-PBE0": -4.72}, "r²SCAN_lowest_sites": {"cell 1": {"charge_correction_in_that_eV": 0.16, "film's_bonds_changed": {"broken": {"Zn–O": 2}, "made": {"Zn–O": 4}}, "neighbours_Å": "O 1.92, O 1.95, O 2.05, O 2.06, O 2.19", "guest's_Bader_charge_e": 0.9, "cell's_moment_μB": 0, "atoms_within_3.6_Å_of_the_guest_xyz": "O -1.35 -0.28 -1.34; O -0.95 1.24 1.18; O 1.12 -1.67 -0.40; O 0.97 1.56 -0.94; O 0.14 -0.89 1.99; Si -0.92 0.24 2.49; Zn 0.47 0.50 -2.59; Si 2.21 1.76 0.12; Zn -0.08 -2.70 0.90; O 2.86 0.28 0.35; Si 2.59 -1.32 0.16; Si -2.22 -1.62 -0.98; O -1.98 -2.17 0.53; Zn -2.77 1.13 -1.39; O 1.73 2.39 1.53; Si -1.92 2.56 1.13; Zn -0.15 3.22 -1.43"}, "cell 2": {"charge_correction_in_that_eV": 0.18, "film's_bonds_changed": "none", "neighbours_Å": "O 1.85, O 1.87, O 1.98, O 2.40", "guest's_Bader_charge_e": 0.9, "cell's_moment_μB": 0, "atoms_within_3.6_Å_of_the_guest_xyz": "O 0.42 0.30 1.77; O 1.46 -1.14 -0.25; O -1.92 -0.24 -0.39; O -0.64 1.67 -1.60; Si -1.96 1.41 -0.62; O -1.59 2.07 0.82; Zn 2.77 0.49 -0.04; Si 1.32 -1.90 -1.69; O -0.19 -1.71 -2.31; Zn 1.06 2.11 1.68; O 1.91 2.20 -0.11; Zn 1.65 -1.75 1.79; Si -0.52 -0.33 2.94; Zn -1.83 -2.04 -1.25; O -2.09 -0.21 2.63; O -0.02 -1.89 2.88; Zn 0.87 3.01 -1.50; Zn -3.27 -0.59 1.07"}}}}, "charges_with_no_value": {"0": "In r²SCAN an electron lies in the film, away from the guest, in most or all of the cells."}, "run_times": ["the guest's starting places, by geometry alone, 2 runs: 8 to 10 s each on 4 vCPUs (AMD EPYC).", "relaxations with a learned potential, and not DFT, 8 runs (113 atoms): 7 to 19 s each on one shared H100.", "relaxations at each charge, in r²SCAN at the searches' cutoff, in our DFT code, 2 runs (113 atoms): 763 to 827 s each on 8 vCPUs (AMD EPYC).", "single points in r²SCAN, then r²SCAN+rVV10, then PBEsol, with the search for lower states, in our DFT code, 4 runs (112 to 113 atoms): 53 to 103 s each on 8 vCPUs (AMD EPYC, Intel Xeon).", "single points in HSE06, then DD-PBE0, with the search for lower states, in our DFT code, 3 runs (112 to 113 atoms): 13 to 15 s each on one H200.", "relaxations at each charge, in r²SCAN at the searches' cutoff, in our DFT code: 3 s on 4 vCPUs (Intel Xeon).", "single points in HSE06, then DD-PBE0, with the search for lower states, in our DFT code (113 atoms): 14 s on one H100.", "relaxations of the film with the guest taken out, in r²SCAN at the searches' cutoff, in our DFT code, 2 runs (112 atoms): 56 to 182 s each on 4 vCPUs (AMD EPYC, Intel Xeon).", "single points in r²SCAN, with the search for lower states, in our DFT code (112 atoms): 123 s on 8 vCPUs (Intel Xeon).", "the free atom in r²SCAN, in our DFT code (1 atoms): 29 s on 8 vCPUs (AMD EPYC).", "the free atom in r²SCAN+rVV10, in our DFT code (1 atoms): 35 s on 8 vCPUs (AMD EPYC).", "the free atom in PBEsol, in our DFT code (1 atoms): 17 s on 8 vCPUs (AMD EPYC).", "the free atom in HSE06, in our DFT code (1 atoms): 22 s on 8 vCPUs (AMD EPYC).", "the free atom in DD-PBE0, in our DFT code (1 atoms): 34 s on 8 vCPUs (AMD EPYC).", "the guest's own crystal, relaxed in r²SCAN, in our DFT code (1 atoms): 8 s on 8 vCPUs (AMD EPYC).", "the guest's own crystal, relaxed in r²SCAN+rVV10, in our DFT code (1 atoms): 10 s on 8 vCPUs (AMD EPYC).", "the guest's own crystal, relaxed in PBEsol, in our DFT code (1 atoms): 7 s on 8 vCPUs (AMD EPYC)."]}